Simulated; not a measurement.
{"formula": "Fr2IrCl6", "space_group": "Fm-3m", "property": "band gap", "method": {"name": "HSE06, without phonons or spin–orbit coupling", "program": "dft", "known_error": "In our one test on a magnet of a 4d or 5d metal HSE06's gap was about 2 eV wider than the measured one, and in 44 magnetic insulators of 3d metals it missed by 0.7 eV on average."}, "notes": ["Whether the gap is direct is judged in the zone of the magnetic cell, which is twice as large as the crystal's primitive cell and folds its bands.", "HSE06 with spin–orbit coupling isn't set up here for magnets.", "Spin–orbit coupling, which is left out, may change this gap.", "An atomic sphere holds only a third to three quarters of a 4d or 5d ion's spin.", "The remaining notes are on the crystal's structure and ground state.", "Nearly all the compounds of Fr from which the hull is built are copies of like elements' compounds, so a missing competing phase is likelier than usual.", "The ground state's two gaps alone don't show whether spin–orbit coupling has inverted the bands.", "The magnetic orders were compared without spin–orbit coupling, which is strong on Ir, and can change which is lowest.", "r²SCAN+rVV10 can choose the wrong magnetic order, or give one to a crystal that really has none."], "caution": "The crystal's structure or ground state is in some doubt; see the notes after the results.", "values": {"band_gap_eV": 1.26, "gap_type": "direct", "least_direct_gap_eV": 1.26, "band_gap_with_spin_orbit_eV": null, "sizes_of_the_largest_moments_within_atomic_spheres_μB": {"Ir": 0.61}}, "structure": {"cell": {"a": 10.288}, "sites": [["Fr", "8c", 0.25, 0.25, 0.25], ["Ir", "4a", 0, 0, 0], ["Cl", "24e", 0.2273, 0, 0]], "relaxed_in": "r²SCAN+rVV10", "starting_structure": "a guess, made by putting other elements into another crystal's structure, with its cell estimated from like compounds, by learned potentials and a fit to DFT's volumes"}, "ground_state": {"method": "r²SCAN+rVV10", "program": "dft", "energy_above_hull_meV_per_atom": 0, "band_gap_eV": 0.11, "band_gap_with_spin_orbit_eV": 0.17, "magnetic_order": "antiferromagnetic", "kind_of_order_is_decided_in_this_method": false}, "notes_on_the_results": {"notes": ["The remaining notes are on the crystal's structure and ground state.", "The magnetic order is undecided, since the lowest states are too close to rank with confidence.", "In its magnetic order, a distortion strains the crystal by up to 2.6% and shifts atoms by up to 0.03 Å, which is averaged out in the structure that is given.", "Spin–orbit coupling takes the ground state's largest spin moment from 0.55 to 0.16 μB."]}, "run_times": {"this_property": ["HSE06 single point with band energies, 2 runs (18 atoms, 8 k-points, bands at 3 k-points, spin-polarised): 31 to 33 s each on 32 vCPUs (Intel Xeon)."]}}